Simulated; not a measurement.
{"material": "amorphous Ge₀.₉Dy₀.₁O₁.₉₅ on 4H-SiC", "family": "amorphous insulators on GaN and silicon carbide", "design": {"channel": "4H-SiC", "host": "Ge", "guest": "Dy", "share": 0.1, "nitrogen": 0}, "what": "one periodic stack of amorphous Ge₀.₉Dy₀.₁O₁.₉₅ and 4H-SiC(0001), with two interfaces", "formula": "Dy4C120Ge32H24O82Si120", "method": "Quenched from the melt with the learned potential PET-MAD, and partly relaxed in r²SCAN (our DFT code) with the channel's inner planes held. The barriers use this stack's line-up, HSE06 edges for the channel, and dielectric-dependent PBE0 edges for the vibrating glass. The channel is two mirrored halves, whose backs are capped with hydrogen and face each other across a gap.", "check_against_measurements": {"summary": "Barriers for holes were compared with 18 photoemission values from three groups, mostly of simple oxides on GaN. A change of insulator within one group's values was 0.63 eV off, against 1.03 eV for predicting no change, but among the metal oxides alone it was hardly better than predicting no change. Barriers for electrons failed the same check (1.6 eV off, no better than no change), and oxynitrides, the interface's own dipole and the other properties are unchecked.", "properties": {"barrier for holes": {"bar": "missed, with an error in a change of 0.63 eV, where 0.5 was allowed and predicting no change gives 1.03", "least_change_taken_as_resolved": "0.65 eV"}}, "failed": {"barrier for electrons": "an error in a change of 1.63 eV, against a bar of 0.50 and 1.60 for predicting no change"}}, "known_limit": "Against 12 measured cases on GaN and SiC, ten of this method's conduction edges were within about 0.8 eV, as often high as low. MgO's was about 3 eV too low, and that of an oxide of Al and Ti 1.5 eV too high. So a change in the barrier for electrons between insulators was no better than predicting none. Where our DFT code holds a lanthanide's 4f shell in the core, it uses pslibrary's PAW files with an added f projector. That projector was set by agreement with VASP, so a repeat in VASP isn't wholly independent.", "caveats": ["The learned potential treated Dy as Y. DFT has Dy with its 4f shell in the core, so the edges leave out any 4f levels.", "By our own rule, a cell is partly crystallised if its cations' strongest Bragg peak is over half a perfect crystal's. Glassy ones have 0.15 to 0.4 of it, and some lie between.", "The hybrid's gaps of these glasses can miss those of real films by about 2 eV either way. Silica's is 9.9 eV against a measured 8.9 (Afanas'ev and Stesmans, 2000), and MgO's barriers on GaN are 2.3 eV for holes and 0.1 for electrons, against a measured 1.2 and 2.8 (Supardan and colleagues, 2019)."], "quench_ps": 14.7, "partly_crystallised": false, "strongest_bragg_peak_of_the_cations": 0.322, "barriers_ev": {"electrons": -0.769, "holes": 3.855}, "r2scan_gap_at_one_k_point_ev": 0.693, "largest_force_left_ev_angstrom": 0.058, "structure_from_learned_potential": {"lattice_angstrom": [[9.228, 5.328, 0.0], [-9.228, 5.328, 0.0], [0.0, 0.0, 47.496]], "sites_fractional": [["Si", 0.9985, 0.5008, 0.5764], ["Si", 0.1637, 0.8352, 0.5752], ["Si", 0.994, 0.0033, 0.5782], ["Si", 0.1649, 0.3342, 0.5762], ["Si", 0.3327, 0.6706, 0.5755], ["Si", 0.3374, 0.1708, 0.5788], ["Si", 0.4961, 0.5031, 0.5765], ["Si", 0.6671, 0.8384, 0.5775], ["Si", 0.4972, 0.9986, 0.5776], ["Si", 0.6652, 0.337, 0.5776], ["Si", 0.8322, 0.6681, 0.5768], ["Si", 0.8306, 0.1641, 0.5779], ["C", 0.165, 0.6685, 0.563], ["C", 0.3316, 0.0027, 0.5641], ["C", 0.1676, 0.167, 0.5652], ["C", 0.3309, 0.502, 0.5626], ["C", 0.4999, 0.8347, 0.5633], ["C", 0.4989, 0.3364, 0.5641], ["C", 0.6655, 0.6685, 0.5647], ["C", 0.8312, 0.0012, 0.5627], ["C", 0.6647, 0.1687, 0.5648], ["C", 0.8318, 0.501, 0.5636], ["C", 0.9972, 0.8362, 0.5638], ["C", 0.9974, 0.3333, 0.5642], ["Si", 0.1664, 0.6668, 0.5236], ["Si", 0.333, 0.0009, 0.5242], ["Si", 0.167, 0.1663, 0.5247], ["Si", 0.333, 0.5003, 0.5235], ["Si", 0.5004, 0.8338, 0.524], ["Si", 0.4995, 0.3335, 0.5242], ["Si", 0.6666, 0.6672, 0.5244], ["Si", 0.8329, 0.0001, 0.5239], ["Si", 0.6665, 0.167, 0.5247], ["Si", 0.8328, 0.4998, 0.524], ["Si", 0.9992, 0.8341, 0.5241], ["Si", 0.9992, 0.333, 0.5242], ["C", 0.1667, 0.5, 0.5108], ["C", 0.3333, 0.8333, 0.5108], ["C", 0.1667, 1.0, 0.5108], ["C", 0.3333, 0.3333, 0.5108], ["C", 0.5, 0.6667, 0.5108], ["C", 0.5, 0.1667, 0.5108], ["C", 0.6667, 0.5, 0.5108], ["C", 0.8333, 0.8333, 0.5108], ["C", 0.6667, 1.0, 0.5108], ["C", 0.8333, 0.3333, 0.5108], ["C", 0.0, 0.6667, 0.5108], ["C", 0.0, 0.1667, 0.5108], ["Si", 0.1667, 0.5, 0.471], ["Si", 0.3333, 0.8333, 0.471], ["Si", 0.1667, 1.0, 0.471], ["Si", 0.3333, 0.3333, 0.471], ["Si", 0.5, 0.6667, 0.471], ["Si", 0.5, 0.1667, 0.471], ["Si", 0.6667, 0.5, 0.471], ["Si", 0.8333, 0.8333, 0.471], ["Si", 0.6667, 1.0, 0.471], ["Si", 0.8333, 0.3333, 0.471], ["Si", 0.0, 0.6667, 0.471], ["Si", 0.0, 0.1667, 0.471], ["C", 0.1667, 0.6667, 0.4577], ["C", 0.3333, 0.0, 0.4577], ["C", 0.1667, 0.1667, 0.4577], ["C", 0.3333, 0.5, 0.4577], ["C", 0.5, 0.8333, 0.4577], ["C", 0.5, 0.3333, 0.4577], ["C", 0.6667, 0.6667, 0.4577], ["C", 0.8333, 0.0, 0.4577], ["C", 0.6667, 0.1667, 0.4577], ["C", 0.8333, 0.5, 0.4577], ["C", 0.0, 0.8333, 0.4577], ["C", 0.0, 0.3333, 0.4577], ["Si", 0.1667, 0.6667, 0.4179], ["Si", 0.3333, 0.0, 0.4179], ["Si", 0.1667, 0.1667, 0.4179], ["Si", 0.3333, 0.5, 0.4179], ["Si", 0.5, 0.8333, 0.4179], ["Si", 0.5, 0.3333, 0.4179], ["Si", 0.6667, 0.6667, 0.4179], ["Si", 0.8333, 0.0, 0.4179], ["Si", 0.6667, 0.1667, 0.4179], ["Si", 0.8333, 0.5, 0.4179], ["Si", 0.0, 0.8333, 0.4179], ["Si", 0.0, 0.3333, 0.4179], ["C", 1.0, 0.5, 0.4048], ["C", 0.1667, 0.8333, 0.4048], ["C", 0.0, 0.0, 0.4048], ["C", 0.1667, 0.3333, 0.4048], ["C", 0.3333, 0.6667, 0.4048], ["C", 0.3333, 0.1667, 0.4048], ["C", 0.5, 0.5, 0.4048], ["C", 0.6667, 0.8333, 0.4048], ["C", 0.5, 1.0, 0.4048], ["C", 0.6667, 0.3333, 0.4048], ["C", 0.8333, 0.6667, 0.4048], ["C", 0.8333, 0.1667, 0.4048], ["Si", 1.0, 0.5, 0.3649], ["Si", 0.1667, 0.8333, 0.3649], ["Si", 0.0, 0.0, 0.3649], ["Si", 0.1667, 0.3333, 0.3649], ["Si", 0.3333, 0.6667, 0.3649], ["Si", 0.3333, 0.1667, 0.3649], ["Si", 0.5, 0.5, 0.3649], ["Si", 0.6667, 0.8333, 0.3649], ["Si", 0.5, 1.0, 0.3649], ["Si", 0.6667, 0.3333, 0.3649], ["Si", 0.8333, 0.6667, 0.3649], ["Si", 0.8333, 0.1667, 0.3649], ["C", 0.1667, 0.6667, 0.3517], ["C", 0.3333, 0.0, 0.3517], ["C", 0.1667, 0.1667, 0.3517], ["C", 0.3333, 0.5, 0.3517], ["C", 0.5, 0.8333, 0.3517], ["C", 0.5, 0.3333, 0.3517], ["C", 0.6667, 0.6667, 0.3517], ["C", 0.8333, 0.0, 0.3517], ["C", 0.6667, 0.1667, 0.3517], ["C", 0.8333, 0.5, 0.3517], ["C", 0.0, 0.8333, 0.3517], ["C", 0.0, 0.3333, 0.3517], ["H", 0.1667, 0.6667, 0.3291], ["H", 0.3333, 0.0, 0.3291], ["H", 0.1667, 0.1667, 0.3291], ["H", 0.3333, 0.5, 0.3291], ["H", 0.5, 0.8333, 0.3291], ["H", 0.5, 0.3333, 0.3291], ["H", 0.6667, 0.6667, 0.3291], ["H", 0.8333, 0.0, 0.3291], ["H", 0.6667, 0.1667, 0.3291], ["H", 0.8333, 0.5, 0.3291], ["H", 0.0, 0.8333, 0.3291], ["H", 0.0, 0.3333, 0.3291], ["Si", 0.9991, 0.5011, 0.9975], ["Si", 0.1675, 0.8317, 0.0012], ["Si", 0.0008, 0.0037, 0.9999], ["Si", 0.1647, 0.3337, 0.9997], ["Si", 0.3286, 0.6683, 0.0006], ["Si", 0.3344, 0.1658, 0.9985], ["Si", 0.5032, 0.5051, 0.9986], ["Si", 0.6643, 0.8356, 0.002], ["Si", 0.5003, 0.9992, 0.0012], ["Si", 0.6712, 0.3463, 0.9974], ["Si", 0.8373, 0.6725, 0.0017], ["Si", 0.8339, 0.1669, 0.0005], ["C", 0.1644, 0.666, 0.0144], ["C", 0.3352, 0.0019, 0.0134], ["C", 0.1695, 0.1686, 0.0128], ["C", 0.3338, 0.5016, 0.0115], ["C", 0.4974, 0.8337, 0.0148], ["C", 0.5, 0.3354, 0.0117], ["C", 0.6667, 0.6691, 0.0139], ["C", 0.8338, 0.0014, 0.0141], ["C", 0.6674, 0.1722, 0.0109], ["C", 0.8337, 0.5034, 0.0135], ["C", 0.0036, 0.839, 0.0132], ["C", 0.999, 0.3325, 0.0132], ["Si", 0.1657, 0.666, 0.0531], ["Si", 0.3338, 0.0005, 0.053], ["Si", 0.1674, 0.1671, 0.0526], ["Si", 0.3334, 0.5001, 0.0523], ["Si", 0.499, 0.8332, 0.0537], ["Si", 0.5002, 0.3339, 0.0521], ["Si", 0.6662, 0.6664, 0.0532], ["Si", 0.834, 0.0006, 0.0533], ["Si", 0.6672, 0.1686, 0.0523], ["Si", 0.8334, 0.5001, 0.0527], ["Si", 0.0007, 0.8343, 0.053], ["Si", 0.9998, 0.3334, 0.0526], ["C", 0.1667, 0.5, 0.0662], ["C", 0.3333, 0.8333, 0.0662], ["C", 0.1667, 1.0, 0.0662], ["C", 0.3333, 0.3333, 0.0662], ["C", 0.5, 0.6667, 0.0662], ["C", 0.5, 0.1667, 0.0662], ["C", 0.6667, 0.5, 0.0662], ["C", 0.8333, 0.8333, 0.0662], ["C", 0.6667, 1.0, 0.0662], ["C", 0.8333, 0.3333, 0.0662], ["C", 0.0, 0.6667, 0.0662], ["C", 0.0, 0.1667, 0.0662], ["Si", 0.1667, 0.5, 0.106], ["Si", 0.3333, 0.8333, 0.106], ["Si", 0.1667, 1.0, 0.106], ["Si", 0.3333, 0.3333, 0.106], ["Si", 0.5, 0.6667, 0.106], ["Si", 0.5, 0.1667, 0.106], ["Si", 0.6667, 0.5, 0.106], ["Si", 0.8333, 0.8333, 0.106], ["Si", 0.6667, 1.0, 0.106], ["Si", 0.8333, 0.3333, 0.106], ["Si", 0.0, 0.6667, 0.106], ["Si", 0.0, 0.1667, 0.106], ["C", 0.1667, 0.6667, 0.1193], ["C", 0.3333, 0.0, 0.1193], ["C", 0.1667, 0.1667, 0.1193], ["C", 0.3333, 0.5, 0.1193], ["C", 0.5, 0.8333, 0.1193], ["C", 0.5, 0.3333, 0.1193], ["C", 0.6667, 0.6667, 0.1193], ["C", 0.8333, 0.0, 0.1193], ["C", 0.6667, 0.1667, 0.1193], ["C", 0.8333, 0.5, 0.1193], ["C", 0.0, 0.8333, 0.1193], ["C", 0.0, 0.3333, 0.1193], ["Si", 0.1667, 0.6667, 0.159], ["Si", 0.3333, 0.0, 0.159], ["Si", 0.1667, 0.1667, 0.159], ["Si", 0.3333, 0.5, 0.159], ["Si", 0.5, 0.8333, 0.159], ["Si", 0.5, 0.3333, 0.159], ["Si", 0.6667, 0.6667, 0.159], ["Si", 0.8333, 0.0, 0.159], ["Si", 0.6667, 0.1667, 0.159], ["Si", 0.8333, 0.5, 0.159], ["Si", 0.0, 0.8333, 0.159], ["Si", 0.0, 0.3333, 0.159], ["C", 1.0, 0.5, 0.1722], ["C", 0.1667, 0.8333, 0.1722], ["C", 0.0, 0.0, 0.1722], ["C", 0.1667, 0.3333, 0.1722], ["C", 0.3333, 0.6667, 0.1722], ["C", 0.3333, 0.1667, 0.1722], ["C", 0.5, 0.5, 0.1722], ["C", 0.6667, 0.8333, 0.1722], ["C", 0.5, 1.0, 0.1722], ["C", 0.6667, 0.3333, 0.1722], ["C", 0.8333, 0.6667, 0.1722], ["C", 0.8333, 0.1667, 0.1722], ["Si", 1.0, 0.5, 0.212], ["Si", 0.1667, 0.8333, 0.212], ["Si", 0.0, 0.0, 0.212], ["Si", 0.1667, 0.3333, 0.212], ["Si", 0.3333, 0.6667, 0.212], ["Si", 0.3333, 0.1667, 0.212], ["Si", 0.5, 0.5, 0.212], ["Si", 0.6667, 0.8333, 0.212], ["Si", 0.5, 1.0, 0.212], ["Si", 0.6667, 0.3333, 0.212], ["Si", 0.8333, 0.6667, 0.212], ["Si", 0.8333, 0.1667, 0.212], ["C", 0.1667, 0.6667, 0.2253], ["C", 0.3333, 0.0, 0.2253], ["C", 0.1667, 0.1667, 0.2253], ["C", 0.3333, 0.5, 0.2253], ["C", 0.5, 0.8333, 0.2253], ["C", 0.5, 0.3333, 0.2253], ["C", 0.6667, 0.6667, 0.2253], ["C", 0.8333, 0.0, 0.2253], ["C", 0.6667, 0.1667, 0.2253], ["C", 0.8333, 0.5, 0.2253], ["C", 0.0, 0.8333, 0.2253], ["C", 0.0, 0.3333, 0.2253], ["H", 0.1667, 0.6667, 0.2479], ["H", 0.3333, 0.0, 0.2479], ["H", 0.1667, 0.1667, 0.2479], ["H", 0.3333, 0.5, 0.2479], ["H", 0.5, 0.8333, 0.2479], ["H", 0.5, 0.3333, 0.2479], ["H", 0.6667, 0.6667, 0.2479], ["H", 0.8333, 0.0, 0.2479], ["H", 0.6667, 0.1667, 0.2479], ["H", 0.8333, 0.5, 0.2479], ["H", 0.0, 0.8333, 0.2479], ["H", 0.0, 0.3333, 0.2479], ["O", 0.7746, 0.9318, 0.9223], ["Ge", 0.8182, 0.9936, 0.6314], ["Ge", 0.6909, 0.1617, 0.6746], ["O", 0.8827, 0.4309, 0.7456], ["Ge", 0.9923, 0.6616, 0.6261], ["O", 0.4779, 0.9819, 0.6107], ["O", 0.7387, 0.5377, 0.7855], ["O", 0.9952, 0.4953, 0.9648], ["O", 0.3642, 0.671, 0.8634], ["O", 0.3788, 0.6496, 0.7874], ["O", 0.1755, 0.3474, 0.6106], ["Ge", 0.0009, 0.8762, 0.7756], ["O", 0.2206, 0.4047, 0.8187], ["O", 0.6708, 0.1077, 0.9213], ["Ge", 0.7975, 0.9836, 0.7412], ["Dy", 0.384, 0.8503, 0.8326], ["Ge", 0.5653, 0.1186, 0.8952], ["O", 0.5889, 0.0661, 0.7058], ["O", 0.9987, 0.5227, 0.7989], ["Ge", 0.0098, 0.5856, 0.8346], ["O", 0.5372, 0.3881, 0.721], ["O", 0.5259, 0.5199, 0.9639], ["O", 0.2353, 0.171, 0.7228], ["O", 0.3383, 0.1569, 0.9638], ["O", 0.8048, 0.3427, 0.6813], ["Ge", 0.5682, 0.2472, 0.8359], ["O", 0.9992, 0.514, 0.6109], ["O", 0.3229, 0.6777, 0.9662], ["O", 0.6183, 0.6542, 0.8243], ["O", 0.459, 0.1865, 0.7629], ["O", 0.5048, 0.3621, 0.8415], ["Ge", 0.264, 0.4574, 0.7822], ["O", 0.7355, 0.8683, 0.7123], ["Ge", 0.9376, 0.3002, 0.7545], ["O", 0.4695, 0.2014, 0.9081], ["O", 0.9938, 0.7259, 0.7572], ["O", 0.9896, 0.1943, 0.9141], ["O", 0.8751, 0.1649, 0.7285], ["O", 0.15, 0.8201, 0.6104], ["O", 0.489, 0.9483, 0.8757], ["Ge", 0.0003, 0.1707, 0.9499], ["O", 0.0369, 0.459, 0.8542], ["Ge", 0.8382, 0.8252, 0.6896], ["Ge", 0.774, 0.7952, 0.9029], ["Ge", 0.0483, 0.102, 0.8917], ["O", 0.4092, 0.7743, 0.7317], ["O", 0.9321, 0.915, 0.8827], ["O", 0.6524, 0.8401, 0.9682], ["Ge", 0.1921, 0.014, 0.7023], ["O", 0.1398, 0.2411, 0.8655], ["O", 0.8382, 0.6844, 0.9675], ["O", 0.4772, 0.503, 0.6112], ["Ge", 0.4848, 0.7888, 0.8886], ["O", 0.3283, 0.6618, 0.6103], ["O", 0.7512, 0.627, 0.6923], ["O", 0.7523, 0.0498, 0.6619], ["Ge", 0.6921, 0.5437, 0.9499], ["O", 0.1787, 0.0124, 0.7825], ["O", 0.0074, 0.8773, 0.7057], ["O", 0.6128, 0.7305, 0.882], ["O", 0.8685, 0.1895, 0.7835], ["Ge", 0.5588, 0.4999, 0.6922], ["O", 0.1506, 0.5531, 0.7043], ["Dy", 0.9483, 0.5479, 0.6978], ["Ge", 0.0619, 0.3172, 0.8429], ["O", 0.7325, 0.6205, 0.9155], ["O", 0.8489, 0.8744, 0.6553], ["O", 0.0412, 0.6872, 0.6605], ["O", 0.4614, 0.5883, 0.7008], ["O", 0.536, 0.1491, 0.656], ["O", 0.675, 0.3773, 0.9627], ["O", 0.183, 0.8368, 0.9671], ["Ge", 0.5179, 0.2809, 0.6362], ["O", 0.6508, 0.9192, 0.765], ["O", 0.476, 0.8098, 0.925], ["O", 0.4978, 0.9798, 0.9658], ["O", 0.7008, 0.2712, 0.8111], ["O", 0.5086, 0.4008, 0.6605], ["O", 0.939, 0.9746, 0.7574], ["Ge", 0.3906, 0.281, 0.7432], ["O", 0.371, 0.8912, 0.7828], ["O", 0.893, 0.166, 0.8378], ["O", 0.6518, 0.2254, 0.8659], ["O", 0.1253, 0.4091, 0.7583], ["Ge", 0.3263, 0.8268, 0.9496], ["O", 0.408, 0.0813, 0.8226], ["Ge", 0.3211, 0.5044, 0.6243], ["O", 0.9778, 0.0097, 0.6119], ["Ge", 0.4225, 0.9098, 0.7088], ["O", 0.3119, 0.9265, 0.9211], ["O", 0.3689, 0.3877, 0.769], ["O", 0.6738, 0.8496, 0.6116], ["Ge", 0.3133, 0.6062, 0.6884], ["O", 0.1506, 0.3191, 0.9651], ["Ge", 0.8994, 0.5523, 0.7732], ["Ge", 0.464, 0.8096, 0.7666], ["O", 0.3614, 0.1775, 0.6141], ["O", 0.1789, 0.1043, 0.9138], ["O", 0.0014, 0.0187, 0.9653], ["Ge", 0.3543, 0.0487, 0.7863], ["O", 0.8308, 0.1432, 0.9651], ["O", 0.3783, 0.7982, 0.6777], ["O", 0.2488, 0.0394, 0.6684], ["O", 0.2828, 0.936, 0.7207], ["Dy", 0.4458, 0.5171, 0.8489], ["Ge", 0.652, 0.9619, 0.9429], ["Ge", 0.7553, 0.1377, 0.8134], ["O", 0.8442, 0.667, 0.6116], ["Dy", 0.3249, 0.9223, 0.6432], ["O", 0.8421, 0.577, 0.842], ["Ge", 0.3179, 0.0924, 0.9294], ["Ge", 0.7692, 0.6455, 0.8164], ["O", 0.6625, 0.3536, 0.6122], ["O", 0.9139, 0.8193, 0.8079], ["O", 0.8307, 0.1504, 0.6117], ["O", 0.1559, 0.7555, 0.8362], ["O", 0.6104, 0.97, 0.8192], ["O", 0.2746, 0.4961, 0.6588]]}, "structure_after_r2scan": {"lattice_angstrom": [[9.228, 5.328, 0.0], [-9.228, 5.328, 0.0], [0.0, 0.0, 47.496]], "sites_fractional": [["Si", 0.9985, 0.4978, 0.5759], ["Si", 0.164, 0.8328, 0.5753], ["Si", 0.9958, 0.0014, 0.5778], ["Si", 0.1644, 0.332, 0.5761], ["Si", 0.3328, 0.6688, 0.5756], ["Si", 0.338, 0.1685, 0.5785], ["Si", 0.4975, 0.5012, 0.5765], ["Si", 0.6676, 0.8356, 0.5773], ["Si", 0.4984, 0.9973, 0.5768], ["Si", 0.6663, 0.3343, 0.5773], ["Si", 0.8328, 0.6657, 0.5768], ["Si", 0.8311, 0.1618, 0.5779], ["C", 0.1656, 0.6666, 0.563], ["C", 0.3317, 0.0004, 0.564], ["C", 0.1683, 0.1657, 0.5652], ["C", 0.3315, 0.5006, 0.5629], ["C", 0.5003, 0.8324, 0.5634], ["C", 0.5, 0.3349, 0.5642], ["C", 0.6663, 0.6666, 0.5647], ["C", 0.8319, 0.9992, 0.5628], ["C", 0.666, 0.167, 0.5646], ["C", 0.8322, 0.4991, 0.5635], ["C", 0.998, 0.8345, 0.564], ["C", 0.9973, 0.3308, 0.5641], ["Si", 0.1666, 0.6665, 0.5235], ["Si", 0.3328, 0.0004, 0.5241], ["Si", 0.1672, 0.166, 0.5246], ["Si", 0.3331, 0.5002, 0.5236], ["Si", 0.5004, 0.8332, 0.5239], ["Si", 0.4997, 0.3333, 0.5242], ["Si", 0.6669, 0.6668, 0.5243], ["Si", 0.8329, 0.9998, 0.5239], ["Si", 0.6668, 0.1667, 0.5245], ["Si", 0.8327, 0.4994, 0.5239], ["Si", 0.9993, 0.8338, 0.5241], ["Si", 0.999, 0.3324, 0.5241], ["C", 0.1667, 0.5, 0.5108], ["C", 0.3333, 0.8333, 0.5108], ["C", 0.1667, 1.0, 0.5108], ["C", 0.3333, 0.3333, 0.5108], ["C", 0.5, 0.6667, 0.5108], ["C", 0.5, 0.1667, 0.5108], ["C", 0.6667, 0.5, 0.5108], ["C", 0.8333, 0.8333, 0.5108], ["C", 0.6667, 1.0, 0.5108], ["C", 0.8333, 0.3333, 0.5108], ["C", 0.0, 0.6667, 0.5108], ["C", 0.0, 0.1667, 0.5108], ["Si", 0.1667, 0.5, 0.471], ["Si", 0.3333, 0.8333, 0.471], ["Si", 0.1667, 1.0, 0.471], ["Si", 0.3333, 0.3333, 0.471], ["Si", 0.5, 0.6667, 0.471], ["Si", 0.5, 0.1667, 0.471], ["Si", 0.6667, 0.5, 0.471], ["Si", 0.8333, 0.8333, 0.471], ["Si", 0.6667, 1.0, 0.471], ["Si", 0.8333, 0.3333, 0.471], ["Si", 0.0, 0.6667, 0.471], ["Si", 0.0, 0.1667, 0.471], ["C", 0.1667, 0.6667, 0.4577], ["C", 0.3333, 0.0, 0.4577], ["C", 0.1667, 0.1667, 0.4577], ["C", 0.3333, 0.5, 0.4577], ["C", 0.5, 0.8333, 0.4577], ["C", 0.5, 0.3333, 0.4577], ["C", 0.6667, 0.6667, 0.4577], ["C", 0.8333, 0.0, 0.4577], ["C", 0.6667, 0.1667, 0.4577], ["C", 0.8333, 0.5, 0.4577], ["C", 0.0, 0.8333, 0.4577], ["C", 0.0, 0.3333, 0.4577], ["Si", 0.1667, 0.6667, 0.4179], ["Si", 0.3333, 0.0, 0.4179], ["Si", 0.1667, 0.1667, 0.4179], ["Si", 0.3333, 0.5, 0.4179], ["Si", 0.5, 0.8333, 0.4179], ["Si", 0.5, 0.3333, 0.4179], ["Si", 0.6667, 0.6667, 0.4179], ["Si", 0.8333, 0.0, 0.4179], ["Si", 0.6667, 0.1667, 0.4179], ["Si", 0.8333, 0.5, 0.4179], ["Si", 0.0, 0.8333, 0.4179], ["Si", 0.0, 0.3333, 0.4179], ["C", 1.0, 0.5, 0.4048], ["C", 0.1667, 0.8333, 0.4048], ["C", 0.0, 0.0, 0.4048], ["C", 0.1667, 0.3333, 0.4048], ["C", 0.3333, 0.6667, 0.4048], ["C", 0.3333, 0.1667, 0.4048], ["C", 0.5, 0.5, 0.4048], ["C", 0.6667, 0.8333, 0.4048], ["C", 0.5, 1.0, 0.4048], ["C", 0.6667, 0.3333, 0.4048], ["C", 0.8333, 0.6667, 0.4048], ["C", 0.8333, 0.1667, 0.4048], ["Si", 1.0, 0.5, 0.3649], ["Si", 0.1667, 0.8333, 0.3649], ["Si", 0.0, 0.0, 0.3649], ["Si", 0.1667, 0.3333, 0.3649], ["Si", 0.3333, 0.6667, 0.3649], ["Si", 0.3333, 0.1667, 0.3649], ["Si", 0.5, 0.5, 0.3649], ["Si", 0.6667, 0.8333, 0.3649], ["Si", 0.5, 1.0, 0.3649], ["Si", 0.6667, 0.3333, 0.3649], ["Si", 0.8333, 0.6667, 0.3649], ["Si", 0.8333, 0.1667, 0.3649], ["C", 0.1667, 0.6667, 0.3517], ["C", 0.3333, 0.0, 0.3517], ["C", 0.1667, 0.1667, 0.3517], ["C", 0.3333, 0.5, 0.3517], ["C", 0.5, 0.8333, 0.3517], ["C", 0.5, 0.3333, 0.3517], ["C", 0.6667, 0.6667, 0.3517], ["C", 0.8333, 0.0, 0.3517], ["C", 0.6667, 0.1667, 0.3517], ["C", 0.8333, 0.5, 0.3517], ["C", 0.0, 0.8333, 0.3517], ["C", 0.0, 0.3333, 0.3517], ["H", 0.1667, 0.6667, 0.3291], ["H", 0.3333, 0.0, 0.3291], ["H", 0.1667, 0.1667, 0.3291], ["H", 0.3333, 0.5, 0.3291], ["H", 0.5, 0.8333, 0.3291], ["H", 0.5, 0.3333, 0.3291], ["H", 0.6667, 0.6667, 0.3291], ["H", 0.8333, 0.0, 0.3291], ["H", 0.6667, 0.1667, 0.3291], ["H", 0.8333, 0.5, 0.3291], ["H", 0.0, 0.8333, 0.3291], ["H", 0.0, 0.3333, 0.3291], ["Si", 0.9988, 0.4991, 0.9974], ["Si", 0.1681, 0.8304, 0.0011], ["Si", 0.0007, 0.0015, 0.0002], ["Si", 0.1647, 0.332, 0.9997], ["Si", 0.3286, 0.6653, 0.001], ["Si", 0.3353, 0.1643, 0.9989], ["Si", 0.5035, 0.5028, 0.999], ["Si", 0.6649, 0.8329, 0.0023], ["Si", 0.5007, 0.9966, 0.0014], ["Si", 0.671, 0.3425, 0.998], ["Si", 0.8374, 0.6703, 0.0018], ["Si", 0.8338, 0.1649, 0.0006], ["C", 0.1644, 0.6644, 0.0142], ["C", 0.3356, 0.0003, 0.0132], ["C", 0.1699, 0.1669, 0.0126], ["C", 0.3339, 0.4992, 0.0116], ["C", 0.4979, 0.8314, 0.0147], ["C", 0.5001, 0.3334, 0.0119], ["C", 0.6672, 0.6672, 0.0139], ["C", 0.8336, 0.9996, 0.0141], ["C", 0.6674, 0.1696, 0.0109], ["C", 0.834, 0.5015, 0.0135], ["C", 0.0038, 0.837, 0.013], ["C", 0.9991, 0.3312, 0.013], ["Si", 0.1656, 0.6658, 0.0531], ["Si", 0.3339, 0.0001, 0.0531], ["Si", 0.1674, 0.1667, 0.0527], ["Si", 0.3333, 0.4995, 0.0525], ["Si", 0.4989, 0.8327, 0.0537], ["Si", 0.5001, 0.3335, 0.0523], ["Si", 0.6663, 0.6661, 0.0533], ["Si", 0.834, 0.0002, 0.0534], ["Si", 0.6671, 0.168, 0.0525], ["Si", 0.8334, 0.4998, 0.0527], ["Si", 0.0008, 0.834, 0.0531], ["Si", 0.9997, 0.3329, 0.0526], ["C", 0.1667, 0.5, 0.0662], ["C", 0.3333, 0.8333, 0.0662], ["C", 0.1667, 1.0, 0.0662], ["C", 0.3333, 0.3333, 0.0662], ["C", 0.5, 0.6667, 0.0662], ["C", 0.5, 0.1667, 0.0662], ["C", 0.6667, 0.5, 0.0662], ["C", 0.8333, 0.8333, 0.0662], ["C", 0.6667, 1.0, 0.0662], ["C", 0.8333, 0.3333, 0.0662], ["C", 0.0, 0.6667, 0.0662], ["C", 0.0, 0.1667, 0.0662], ["Si", 0.1667, 0.5, 0.106], ["Si", 0.3333, 0.8333, 0.106], ["Si", 0.1667, 1.0, 0.106], ["Si", 0.3333, 0.3333, 0.106], ["Si", 0.5, 0.6667, 0.106], ["Si", 0.5, 0.1667, 0.106], ["Si", 0.6667, 0.5, 0.106], ["Si", 0.8333, 0.8333, 0.106], ["Si", 0.6667, 1.0, 0.106], ["Si", 0.8333, 0.3333, 0.106], ["Si", 0.0, 0.6667, 0.106], ["Si", 0.0, 0.1667, 0.106], ["C", 0.1667, 0.6667, 0.1193], ["C", 0.3333, 0.0, 0.1193], ["C", 0.1667, 0.1667, 0.1193], ["C", 0.3333, 0.5, 0.1193], ["C", 0.5, 0.8333, 0.1193], ["C", 0.5, 0.3333, 0.1193], ["C", 0.6667, 0.6667, 0.1193], ["C", 0.8333, 0.0, 0.1193], ["C", 0.6667, 0.1667, 0.1193], ["C", 0.8333, 0.5, 0.1193], ["C", 0.0, 0.8333, 0.1193], ["C", 0.0, 0.3333, 0.1193], ["Si", 0.1667, 0.6667, 0.159], ["Si", 0.3333, 0.0, 0.159], ["Si", 0.1667, 0.1667, 0.159], ["Si", 0.3333, 0.5, 0.159], ["Si", 0.5, 0.8333, 0.159], ["Si", 0.5, 0.3333, 0.159], ["Si", 0.6667, 0.6667, 0.159], ["Si", 0.8333, 0.0, 0.159], ["Si", 0.6667, 0.1667, 0.159], ["Si", 0.8333, 0.5, 0.159], ["Si", 0.0, 0.8333, 0.159], ["Si", 0.0, 0.3333, 0.159], ["C", 1.0, 0.5, 0.1722], ["C", 0.1667, 0.8333, 0.1722], ["C", 0.0, 0.0, 0.1722], ["C", 0.1667, 0.3333, 0.1722], ["C", 0.3333, 0.6667, 0.1722], ["C", 0.3333, 0.1667, 0.1722], ["C", 0.5, 0.5, 0.1722], ["C", 0.6667, 0.8333, 0.1722], ["C", 0.5, 1.0, 0.1722], ["C", 0.6667, 0.3333, 0.1722], ["C", 0.8333, 0.6667, 0.1722], ["C", 0.8333, 0.1667, 0.1722], ["Si", 1.0, 0.5, 0.212], ["Si", 0.1667, 0.8333, 0.212], ["Si", 0.0, 0.0, 0.212], ["Si", 0.1667, 0.3333, 0.212], ["Si", 0.3333, 0.6667, 0.212], ["Si", 0.3333, 0.1667, 0.212], ["Si", 0.5, 0.5, 0.212], ["Si", 0.6667, 0.8333, 0.212], ["Si", 0.5, 1.0, 0.212], ["Si", 0.6667, 0.3333, 0.212], ["Si", 0.8333, 0.6667, 0.212], ["Si", 0.8333, 0.1667, 0.212], ["C", 0.1667, 0.6667, 0.2253], ["C", 0.3333, 0.0, 0.2253], ["C", 0.1667, 0.1667, 0.2253], ["C", 0.3333, 0.5, 0.2253], ["C", 0.5, 0.8333, 0.2253], ["C", 0.5, 0.3333, 0.2253], ["C", 0.6667, 0.6667, 0.2253], ["C", 0.8333, 0.0, 0.2253], ["C", 0.6667, 0.1667, 0.2253], ["C", 0.8333, 0.5, 0.2253], ["C", 0.0, 0.8333, 0.2253], ["C", 0.0, 0.3333, 0.2253], ["H", 0.1667, 0.6667, 0.2479], ["H", 0.3333, 0.0, 0.2479], ["H", 0.1667, 0.1667, 0.2479], ["H", 0.3333, 0.5, 0.2479], ["H", 0.5, 0.8333, 0.2479], ["H", 0.5, 0.3333, 0.2479], ["H", 0.6667, 0.6667, 0.2479], ["H", 0.8333, 0.0, 0.2479], ["H", 0.6667, 0.1667, 0.2479], ["H", 0.8333, 0.5, 0.2479], ["H", 0.0, 0.8333, 0.2479], ["H", 0.0, 0.3333, 0.2479], ["O", 0.7734, 0.9233, 0.9215], ["Ge", 0.8233, 0.9868, 0.6306], ["Ge", 0.6972, 0.1478, 0.6742], ["O", 0.8893, 0.3954, 0.7454], ["Ge", 0.9921, 0.6545, 0.6256], ["O", 0.4827, 0.9828, 0.6101], ["O", 0.7446, 0.5053, 0.7851], ["O", 0.9949, 0.4937, 0.9648], ["O", 0.372, 0.6492, 0.8632], ["O", 0.3923, 0.6166, 0.7855], ["O", 0.1742, 0.346, 0.6105], ["Ge", 0.0121, 0.841, 0.7733], ["O", 0.2369, 0.3824, 0.8189], ["O", 0.6682, 0.0951, 0.9205], ["Ge", 0.8096, 0.9524, 0.741], ["Dy", 0.3977, 0.8285, 0.8324], ["Ge", 0.5561, 0.0978, 0.895], ["O", 0.5967, 0.0496, 0.7056], ["O", 0.0084, 0.4949, 0.798], ["Ge", 0.0227, 0.5608, 0.8335], ["O", 0.5494, 0.3666, 0.7206], ["O", 0.5266, 0.515, 0.9641], ["O", 0.2471, 0.1439, 0.7214], ["O", 0.344, 0.1575, 0.9639], ["O", 0.8134, 0.3262, 0.6824], ["Ge", 0.5764, 0.2248, 0.8343], ["O", 0.999, 0.508, 0.6106], ["O", 0.3222, 0.6704, 0.9664], ["O", 0.6373, 0.6359, 0.825], ["O", 0.4717, 0.1562, 0.7608], ["O", 0.5158, 0.3432, 0.8383], ["Ge", 0.2761, 0.4249, 0.782], ["O", 0.7434, 0.8404, 0.7119], ["Ge", 0.9471, 0.2681, 0.7541], ["O", 0.4658, 0.1883, 0.907], ["O", 0.9946, 0.6867, 0.7546], ["O", 0.9956, 0.1859, 0.9141], ["O", 0.8875, 0.1333, 0.7283], ["O", 0.1509, 0.814, 0.6107], ["O", 0.4851, 0.9263, 0.8755], ["Ge", 0.0005, 0.1675, 0.9504], ["O", 0.0498, 0.4364, 0.8535], ["Ge", 0.8457, 0.8037, 0.6877], ["Ge", 0.7765, 0.7834, 0.9042], ["Ge", 0.05, 0.086, 0.8931], ["O", 0.4249, 0.7557, 0.7307], ["O", 0.9343, 0.8999, 0.8837], ["O", 0.6551, 0.8347, 0.9683], ["Ge", 0.1998, 0.9851, 0.701], ["O", 0.1499, 0.2212, 0.8666], ["O", 0.8375, 0.6797, 0.9674], ["O", 0.4795, 0.5027, 0.6113], ["Ge", 0.4855, 0.7697, 0.8892], ["O", 0.3283, 0.6608, 0.6112], ["O", 0.7566, 0.6055, 0.6907], ["O", 0.761, 0.0368, 0.6621], ["Ge", 0.6918, 0.5348, 0.9509], ["O", 0.1912, 0.9721, 0.7799], ["O", 0.0136, 0.8524, 0.7045], ["O", 0.6176, 0.7167, 0.8821], ["O", 0.8703, 0.1533, 0.7824], ["Ge", 0.565, 0.4768, 0.6916], ["O", 0.1604, 0.537, 0.7049], ["Dy", 0.9595, 0.5329, 0.6974], ["Ge", 0.078, 0.2962, 0.8428], ["O", 0.7306, 0.6066, 0.9159], ["O", 0.8566, 0.8629, 0.6544], ["O", 0.0426, 0.6682, 0.6601], ["O", 0.4632, 0.5575, 0.7025], ["O", 0.543, 0.1334, 0.6558], ["O", 0.6737, 0.3689, 0.963], ["O", 0.1873, 0.8374, 0.9667], ["Ge", 0.5188, 0.2601, 0.6354], ["O", 0.6654, 0.8782, 0.7656], ["O", 0.4767, 0.7954, 0.9251], ["O", 0.4984, 0.9731, 0.9656], ["O", 0.7144, 0.2462, 0.811], ["O", 0.5101, 0.3785, 0.6604], ["O", 0.9541, 0.947, 0.7567], ["Ge", 0.4021, 0.2518, 0.7417], ["O", 0.3922, 0.8645, 0.7825], ["O", 0.911, 0.145, 0.8367], ["O", 0.6481, 0.2005, 0.8655], ["O", 0.1344, 0.3756, 0.7587], ["Ge", 0.3275, 0.8196, 0.9502], ["O", 0.4194, 0.0573, 0.8205], ["Ge", 0.3228, 0.5002, 0.6238], ["O", 0.9824, 0.0075, 0.6118], ["Ge", 0.4333, 0.8909, 0.7081], ["O", 0.3212, 0.9206, 0.921], ["O", 0.3746, 0.3476, 0.7692], ["O", 0.6748, 0.8445, 0.6117], ["Ge", 0.3233, 0.5862, 0.6893], ["O", 0.1507, 0.3172, 0.9649], ["Ge", 0.9035, 0.5166, 0.7724], ["Ge", 0.4781, 0.778, 0.7655], ["O", 0.3617, 0.1738, 0.6138], ["O", 0.1749, 0.0807, 0.9152], ["O", 0.0005, 0.0151, 0.9654], ["Ge", 0.3689, 0.0185, 0.7843], ["O", 0.8295, 0.1391, 0.9646], ["O", 0.3911, 0.7768, 0.6776], ["O", 0.2597, 0.0068, 0.6675], ["O", 0.2869, 0.9057, 0.7204], ["Dy", 0.4679, 0.5038, 0.8509], ["Ge", 0.6529, 0.9543, 0.9432], ["Ge", 0.7684, 0.1128, 0.8136], ["O", 0.8451, 0.6626, 0.6117], ["Dy", 0.3316, 0.8872, 0.6418], ["O", 0.8544, 0.5494, 0.8412], ["Ge", 0.3212, 0.0832, 0.9305], ["Ge", 0.7809, 0.617, 0.8157], ["O", 0.665, 0.3447, 0.6122], ["O", 0.9291, 0.7854, 0.8058], ["O", 0.8308, 0.1442, 0.6119], ["O", 0.1688, 0.7305, 0.8337], ["O", 0.6256, 0.9457, 0.82], ["O", 0.2876, 0.4847, 0.6589]]}, "definitions": "The barrier for holes is the channel's valence edge less the insulator's, and that for electrons is the insulator's conduction edge less the channel's. By our own rule, the glass's valence edge passes over one filled level for every 20 anions, which in oxides usually puts it 0.2 to 0.7 eV under the highest, and with nitrogen can put it further. Its conduction edge passes over up to as many empty levels that are spread over fewer than ten atoms.", "run_times": ["r²SCAN and HSE06 on the channel's crystal in our DFT code (8 atoms): 8 s on 16 vCPUs (Intel Xeon).", "melt, quench and vibrations of the glass with PET-MAD, 6 runs (112 atoms): 1,043 to 1,981 s each on 4 vCPUs (AMD EPYC, Intel Xeon).", "r²SCAN relaxation of the glass in our DFT code, 6 runs (112 atoms): 235 to 755 s each on 16 vCPUs (Intel Xeon).", "levels of the glass in our DFT code, once with HSE06 and twice with dielectric-dependent PBE0, 6 runs (112 atoms): 383 to 974 s each on 16 vCPUs (AMD EPYC, Intel Xeon).", "melt and quench of the insulator on the channel with PET-MAD, 10 runs (286 atoms): 770 to 3,437 s each on 16 vCPUs (AMD EPYC, Intel Xeon).", "r²SCAN relaxation of the stack in our DFT code, 10 runs (382 atoms): 250 to 632 s each on 16 vCPUs (AMD EPYC, Intel Xeon)."]}